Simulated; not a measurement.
{"formula": "LiMo2SbO8", "space_group": "C2/c", "property": "large polarons", "method": {"name": "r²SCAN, by Fröhlich's model and Feynman's solution of it, from the band masses, the Born charges and the vibrations at Γ", "program": "dft", "known_error": "In our tests on six simple semiconductors and halides, the electrons' coupling lay within 20% of the value that follows from measurements in five (listed by Devreese, arXiv:cond-mat/0004497) and was half of it in CuCl (whose measured phonon we took from memory), and holes, edges of d or f bands and compounds of Pb, Bi or Po weren't tested."}, "notes": ["Spin–orbit coupling is left out. Where an edge is made of the levels of Sb, other than s levels, it can change that carrier's mass severalfold, and the other values change with the mass.", "Masses are in electron masses, at the polar phonons' energy from each band edge, and α is the Fröhlich coupling. The model leaves out short-range forces, which can trap a carrier whatever its α.", "Here k is in the reciprocal vectors of the cell that is given.", "The remaining notes are on the crystal's structure and ground state.", "The gap in r²SCAN is typically 20 to 30% too narrow, by our tests."], "values": {"electron_frohlich_coupling": 4.34, "electron_polaron_binding_meV": 302, "electron_polaron_mass_m_e": null, "hole_frohlich_coupling": 4.25, "hole_polaron_binding_meV": 301, "hole_polaron_mass_m_e": null, "mean_longitudinal_polar_phonon_meV": 66}, "structure": {"cell": {"a": 21.672, "b": 4.943, "c": 5.56, "beta": 100.37}, "sites": [["Li", "4c", 0.25, 0.25, 0], ["Mo", "8f", 0.1387, 0.2481, 0.2825], ["Sb", "4e", 0, 0.69, 0.25], ["O", "8f", 0.0526, 0.4097, 0.1175], ["O", "8f", 0.1048, 0.0454, 0.487], ["O", "8f", 0.1612, 0.4542, 0.9551], ["O", "8f", 0.2102, 0.0931, 0.2811]], "relaxed_in": "r²SCAN", "starting_structure": "a calculated one from the Materials Project"}, "ground_state": {"method": "r²SCAN", "program": "dft", "energy_above_hull_meV_per_atom": 6, "magnetic_order": "none"}, "notes_on_the_results": {"notes": ["ε∞ is 4.95 and ε₀ is 17.4, and 1/ε∞ − 1/ε₀, as a mean over directions, is 0.144. The longitudinal polar modes that screen most lie between 29 and 116 meV. One mean stands for them only roughly.", "Electrons, at a point near k = (0.33, 0.27, 0): the conductivity mass is 3.3, and α uses ⟨√m⟩² = 3.8. Summed over the polar modes, α is 4.34, and with a mean phonon of 65 meV the length √(ħ/2mω) is 3.9 Å. The polaron is bound by 302 meV, and its mass is 17. With the band's anisotropy, the coupling adds to the polaron's mass, to first order, as α = 6.35 would in a round band. By direction and band, the masses run from about 1.1 to 66 or more, so one mass stands for them only roughly. The polaron's mass counts as no value, since at so strong a coupling it rises steeply with any error in α, and the carrier may trap itself.", "Holes, at Γ: the conductivity mass is 2.9, and α uses ⟨√m⟩² = 3.9. Summed over the polar modes, α is 4.25, and with a mean phonon of 67 meV the length √(ħ/2mω) is 3.8 Å. The polaron is bound by 301 meV, and its mass is 14. With the band's anisotropy, the coupling adds to the polaron's mass, to first order, as α = 6.36 would in a round band. By direction and band, the masses run from about 0.94 to 13 or more, so one mass stands for them only roughly. The polaron's mass counts as no value, since at so strong a coupling it rises steeply with any error in α, and the carrier may trap itself.", "Each band within 0.12 eV of an edge is calculated out to 0.4 Å⁻¹ from it, and interpolated smoothly between the calculated directions. The conductivity mass is from the carriers' mean squared speed in those bands, by Boltzmann's weights. Their kT is set to two fifths of the phonons' energy, so that a parabolic band's current would be carried at that energy.", "For the coupling and the range of masses, a band is taken as a parabola in each direction, which understates α and the polaron's mass where it flattens further out. Where it doesn't reach the phonons' energy, the parabola is fitted where it comes nearest to that, and is rough. In the coupling, a split-off band counts by its Boltzmann factor at 300 K, or is left out if it's over 0.04 eV away and flat in some direction. A polaron's mass is the conductivity mass times the factor that Feynman's whole solution gives for the ellipsoid that best fits its band."]}, "run_times": {"this_property": ["r²SCAN DFPT Γ-point phonons, permittivity and Born charges with their ground state (24 atoms, 48 k-points, further k-points of its own for the field's response): 58 s on 16 vCPUs (AMD EPYC).", "r²SCAN single point with band energies, 2 runs (24 atoms, 36 k-points): 13 s (bands at 105 k-points) and 22 s (bands at 393 k-points) on 16 vCPUs.", "r²SCAN single point with band energies (24 atoms, 36 k-points, bands at 1 k-point): 15 s on 4 vCPUs (Intel Xeon).", "Together these used 26 vCPU-minutes."]}}